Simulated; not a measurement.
{"formula": "Ca3CrTa3N8", "space_group": "R-3m", "property": "magnetocrystalline anisotropy and orbital moments", "method": {"name": "r²SCAN with spin–orbit coupling, in the projected form, by second variation", "program": "dft", "known_error": "On insulators with first-row d³ or high-spin d⁵ ions in our tests, it missed the measured anisotropy by up to 0.35 meV per magnetic atom. On eight of those in the DFT code, second variation missed by up to 0.13 meV, which was half of that crystal's measured value, and gave the wrong sign for one with a tiny anisotropy. r²SCAN has no unique form for spins that can tilt. On 60 random magnets with small cells, in the DFT code but with older PAW data and coarser k-meshes, the spin–orbit part in its multicollinear form, which we trust less, differed from the projected form's by a median of 21%, and had the other sign for 6. In the projected form, second variation came within 10% of self-consistent runs for 56 of the 58 of those that had both."}, "notes": ["These values belong to the calculated collinear order, which may well not be the real one, and another order would have others.", "With so heavy an element, second variation can be a third off a self-consistent result.", "The anisotropy is for 0 K, and includes the dipolar energy. We haven't tested the orbital moments against measurements.", "The remaining notes are on the crystal's structure and ground state.", "r²SCAN can choose the wrong magnetic order, or give one to a crystal that really has none."], "caution": "The crystal's structure or ground state is in some doubt; see the notes after the results.", "structure": {"cell": {"a": 6.228, "c": 16.656}, "sites": [["Ca", "9d", 0.5, 0, 0.5], ["Cr", "3a", 0, 0, 0], ["Ta", "9e", 0.5, 0, 0], ["N", "6c", 0, 0, 0.2622], ["N", "18h", 0.165, 0.835, 0.6013]], "relaxed_in": "r²SCAN", "starting_structure": "a calculated one from the Alexandria database"}, "values": {"anisotropy_constant_MJ_per_m3": 0.024, "anisotropy_energy_meV_per_magnetic_atom": 0.028, "easy_axis": "[0.50 1 −0.27]", "hard_axis": "[0.50 1 0.39]", "direction_is_clear_of_the_known_error": false, "orbital_moments_μB": {"spins along [0.50 1 −0.27]": {"Cr": -0.021, "Ta": -0.001}, "spins along a": {"Cr": -0.019, "Ta": -0.003}}}, "ground_state": {"method": "r²SCAN", "program": "dft", "energy_above_hull_meV_per_atom": 55, "magnetic_order": "antiferromagnetic"}, "notes_on_the_results": {"notes": ["In the calculated order, spins are opposed in 2/3 of the Cr–Cr pairs at 6.23 Å and in 2/3 at 6.61 Å. The real crystal's pattern can be another.", "Spin–orbit coupling is added to the collinear state by second variation. In r²SCAN the spin moments within atomic spheres are Cr ±2.37 μB. Without spin–orbit coupling, and on a rough k-mesh, the gap is about 0.3 eV.", "The easiest direction comes out as [0.50 1 −0.27]. Spins along a cost 0.0281 meV per magnetic atom more, and along [0.50 1 0.39], the hardest, 0.0323. The barrier between the first two is K = 0.0241 MJ/m³, to within about 0.0002 from the k-points and their smearing. K is less than semilocal functionals usually miss by in an insulator, so which direction is easier isn't settled. The order has less symmetry than the crystal, and this is for the domain whose spins are reversed by the shortest step along [110] and kept by that along a.", "In meV per magnetic atom, the energy along a less that along [0.50 1 −0.27] is made of +0.0301 from spin–orbit coupling in second variation and −0.0020 from the dipolar fields between the atoms (without a sample's shape). Half the change in each element's spin–orbit energy is Ca +0.0003, Cr +0.0021, Ta +0.0275, N −0.0004. That splits what two elements cause together equally between them, and would add up to the first part if second order were exact.", "Orbital moments are means over a site's atoms, projected on orthogonalised (Löwdin) atomic orbitals, in second variation, and positive where parallel to the atom's spin.", "The dipolar part is summed over the spin density of the run without spin–orbit coupling. It leaves out each atom's field on itself, taking an atom to be all the points that lie nearest to it. With touching spheres as the atoms, it would be +0.0003 meV per magnetic atom, in place of −0.0020.", "In its projected form, r²SCAN sees the spin density only along the direction that is being tested, so a tilt of the spins away from that direction has no exchange field.", "The finest k-mesh has 384 points, with a smearing of 0.05 eV. The directions are compared by their free energies at that smearing. The PAW data and the cutoff, of 561 eV, are the defaults of the DFT code.", "The remaining notes are on the crystal's structure and ground state.", "Calculated moments can open a gap as narrow as this crystal's in one that is really a metal, as r²SCAN's do in TaSe₂, though a real gap may also be wider."]}, "run_times": {"this_property": ["r²SCAN single point (30 atoms, 48 k-points, spin-polarised): 78 s on 8 vCPUs (Intel Xeon).", "NumPy and SciPy, dipolar sum over the spin density: 32 s on 8 vCPUs (Intel Xeon).", "r²SCAN single point with force-theorem magnetic anisotropy, continued from the converged state, 2 runs (30 atoms, 48 k-points, spin-polarised): 3.5 min and 13 min (384-point k-mesh for the non-self-consistent bands) on 8 vCPUs (Intel Xeon).", "Together these used 2.5 vCPU-hours."]}}